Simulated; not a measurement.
{"formula": "GaSe2", "space_group": "P-1", "property": "spin–orbit splittings at the band edges", "method": {"name": "r²SCAN with spin–orbit coupling", "program": "dft", "known_error": "In our tests on 11 semiconductors with no atom heavier than tellurium, r²SCAN's split-off energies were typically 5% under the measured ones (in Carrier and Wei, arXiv:cond-mat/0403409), while its gaps are usually too narrow, and its spin splittings have had only one test against measurement (Sakano et al., arXiv:1205.3005)."}, "notes": ["The bands, and so the gap, were made self-consistent with spin–orbit coupling, with no atom moved.", "The crystal has an inversion, which with time reversal keeps every level twofold, so no band's spins are split.", "Coordinates of k are in the reciprocal axes of the conventional cell."], "caution": "The crystal's structure or ground state is in some doubt; see the notes after the results.", "values": {"r²SCAN_gap_without_the_coupling_eV": 0.85, "r²SCAN_gap_with_the_coupling_eV": 0.85, "valence_top_at": "near k = (−0.1, 0.24, 0.01)", "conduction_bottom_at": "Γ", "valence_spin_splitting_meV": 0, "valence_spin_splitting_coefficient_α_eV_Å": 0, "conduction_spin_splitting_meV": 0, "conduction_spin_splitting_coefficient_α_eV_Å": 0}, "structure": {"cell": {"a": 3.841, "b": 6.063, "c": 6.974, "alpha": 71.7, "beta": 86.9, "gamma": 84.01}, "sites": [["Ga", "2i", 0.2142, 0.1359, 0.1177], ["Se", "2i", 0.0925, 0.1928, 0.4316], ["Se", "2i", 0.2927, 0.7246, 0.1118]], "relaxed_in": "r²SCAN+rVV10", "starting_structure": "a calculated one from the Alexandria database"}, "ground_state": {"method": "r²SCAN+rVV10", "program": "dft", "energy_above_hull_meV_per_atom": 99, "magnetic_order": "none"}, "notes_on_the_results": {"notes": ["Without the coupling, neither edge is a threefold level that lies clear of the other bands, so no split-off energy is given.", "The remaining notes are on the crystal's structure and ground state.", "At its size, the gap in r²SCAN+rVV10 is typically 20 to 40% too narrow, by our tests, and can be under half the real one."]}, "run_times": {"this_property": ["r²SCAN single point, 2 runs (6 atoms): 8 s (72 k-points) and 27 s (288 k-points) on 4 vCPUs (AMD EPYC).", "r²SCAN single point with band energies (6 atoms, 140 k-points, bands at 428 k-points): 8 s on 16 vCPUs (AMD EPYC).", "r²SCAN single point with band energies, 2 runs (6 atoms, 140 k-points): 11 s (bands at 15 k-points) and 12 s (bands at 37 k-points) on 4 vCPUs (AMD EPYC).", "r²SCAN+SOC single point with band energies (6 atoms, 96 k-points, with a search for the band edges over many further k-points): 13 s on 16 vCPUs (AMD EPYC).", "Together these used 9.5 vCPU-minutes."]}}